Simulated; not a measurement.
{"material": "amorphous Ge₁₄Te₇₈Se₈", "nominal_atomic_percent": {"Ge": 14.0, "Se": 8.0, "Te": 78.0}, "how_its_cells_were_made": "A learned potential (a NEP) cooled 6 melts of about 100 atoms (starting temperature 1200 K) at 0.7 K/ps, under 0.3 GPa, and another, PET-MAD, annealed them. VASP, in r²SCAN+rVV10 without spin, then relaxed each glass's atoms and volume at 0 K. The melts were cooled under a load, which was chosen to bring six trial glasses near their measured densities. So fast a quench leaves more disorder than a real glass has, and the composition may really crystallise or unmix.", "cell": "Number 2 of 6. One cell's values scatter about the glass's.", "atoms_in_the_cell": {"Ge": 14, "Se": 8, "Te": 78}, "structure": {"method": "A learned potential's quench, last relaxed in r²SCAN+rVV10 by our DFT code.", "cubic_cell_side_angstrom": 15.285, "positions_angstrom": {"Ge": [[14.28, 2.17, 11.74], [6.09, 4.29, 7.75], [3.14, 12.0, 5.84], [5.32, 8.66, 13.3], [1.68, 9.26, 3.77], [1.12, 12.31, 14.57], [13.28, 10.54, 15.12], [10.77, 1.0, 6.79], [9.62, 3.8, 9.36], [1.7, 11.07, 9.18], [4.02, 10.86, 0.99], [9.77, 14.54, 3.51], [10.27, 12.47, 1.16], [4.95, 5.15, 0.97]], "Se": [[2.77, 13.97, 14.62], [9.05, 1.47, 3.38], [0.18, 12.05, 12.43], [2.08, 10.13, 15.11], [6.76, 6.8, 0.81], [8.3, 12.94, 2.44], [11.67, 14.16, 2.13], [9.0, 1.67, 8.35]], "Te": [[9.63, 13.31, 9.96], [12.27, 2.68, 15.16], [11.28, 2.41, 4.62], [8.75, 0.91, 14.08], [4.65, 1.09, 11.93], [12.06, 7.02, 9.32], [0.02, 8.58, 1.81], [3.66, 10.23, 7.68], [14.11, 8.22, 5.89], [14.41, 14.83, 4.52], [13.68, 3.33, 6.41], [4.17, 2.51, 8.01], [15.19, 2.08, 14.24], [12.48, 13.39, 9.24], [6.78, 13.39, 11.35], [14.62, 12.72, 1.15], [0.34, 15.27, 2.06], [0.85, 5.26, 8.49], [9.62, 12.68, 13.93], [0.77, 13.41, 8.37], [0.63, 4.95, 14.24], [9.56, 7.2, 4.5], [4.24, 9.21, 3.03], [0.52, 1.7, 5.55], [10.2, 13.85, 5.99], [1.47, 7.47, 5.67], [10.65, 3.98, 11.75], [2.72, 6.86, 9.81], [3.17, 7.33, 14.02], [8.3, 9.5, 3.9], [13.31, 4.2, 1.99], [7.86, 3.55, 5.95], [5.89, 2.98, 2.22], [2.97, 5.95, 2.43], [10.29, 8.03, 13.45], [7.48, 7.72, 7.85], [5.13, 9.43, 10.8], [1.05, 2.0, 10.16], [11.22, 10.18, 6.49], [10.38, 7.06, 0.74], [13.24, 14.73, 14.2], [0.48, 7.76, 11.19], [6.09, 10.7, 14.74], [14.82, 9.54, 9.24], [10.86, 5.27, 7.59], [2.93, 14.41, 6.81], [10.07, 4.14, 1.08], [13.28, 4.51, 11.17], [2.71, 11.07, 11.6], [7.25, 4.61, 10.07], [7.21, 6.85, 13.59], [0.98, 11.64, 4.48], [1.89, 3.47, 1.99], [6.63, 14.98, 0.22], [4.66, 1.51, 14.67], [13.41, 7.25, 3.38], [13.02, 0.89, 8.07], [3.73, 13.36, 1.72], [5.0, 6.54, 7.09], [5.26, 12.19, 4.28], [7.98, 3.5, 14.54], [5.05, 14.01, 9.21], [12.31, 0.45, 11.75], [2.51, 4.18, 6.52], [10.53, 9.28, 9.0], [3.65, 2.22, 3.75], [4.18, 4.72, 13.78], [7.54, 5.3, 3.83], [13.54, 6.12, 15.09], [2.25, 15.12, 11.4], [7.11, 10.02, 6.48], [13.47, 11.78, 7.07], [12.23, 12.14, 13.11], [7.63, 10.92, 10.45], [11.37, 10.16, 1.67], [13.03, 8.62, 13.18], [7.31, 13.98, 7.47], [5.83, 14.79, 5.24]]}}, "density": {"method": "The volume that VASP's r²SCAN+rVV10 gave after the learned potential's quench.", "known_error": "It was about 4% under the measured density in 32 chalcogenide glasses and films.", "g_per_cm3": 5.39}, "thermal_conductivity": {"method": "Calculated by the harmonic theory of Allen and Feldman, in r²SCAN+rVV10 without spin, by our plane-wave PAW DFT code. That relaxed the cell's atoms again at its volume, to 0.003 eV/Å, and found its force constants by perturbation theory, at 300 eV and Γ. They were interpolated to 4×4×4 wavevectors. The long-ranged forces of the Born charges are left out in this cell, and the levels there are smeared by 0.05 eV. A mode's diffusivity sums its couplings to the others by the heat flux, and we gave that sum's delta function a Gaussian's standard deviation of 0.27 meV, which is four spacings of the lower half of the modes. The modes have Bose–Einstein statistics, and the structure is frozen at every temperature. Anharmonicity, the long free paths of sound waves, any electrons' heat and a film's interfaces are left out.", "known_error": "It usually reads low, and it failed its check on changes. For about 35 chalcogenide glasses and films at room temperature, it gave a median of about 0.75 of the measured value, and 0.6 to 1.15 for eight in ten. Most bulk selenides read about 0.7, as did Ge₂Sb₂Te₅, the best-measured film, while one laboratory's films and two Te-rich glasses mostly read high. It followed the changes among bulk Ge–Ga–Se glasses, but among like tellurides it did worse than assuming none. Other temperatures are unchecked, and many such glasses soften or crystallise below 600 K.", "at_300_k_w_per_m_k": 0.119, "along_x_y_and_z_at_300_k_w_per_m_k": [0.132, 0.118, 0.106], "by_temperature_w_per_m_k": {"100 K": 0.113, "150 K": 0.116, "200 K": 0.118, "250 K": 0.118, "300 K": 0.119, "400 K": 0.119, "500 K": 0.119, "600 K": 0.119}, "notes_on_the_results": {"cautions": ["Its response to a field was very uneven, or off by over 10% by the program's estimate, so it was run again without the field."]}}, "run_times": ["r²SCAN+rVV10 relaxation, perturbation theory with a field and Allen–Feldman sums in our DFT code (100 atoms): 3,452 s on 16 vCPUs (AMD EPYC).", "r²SCAN+rVV10 relaxation, perturbation theory and Allen–Feldman sums in our DFT code (100 atoms): 3,571 s on 16 vCPUs (AMD EPYC)."]}